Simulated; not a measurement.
{"series": "The resistivity of foreign atoms between the sites of Ru2Al3", "what_changes": "the foreign element", "about": "These values are gathered from the members' own records, and the series may have further members that aren't given here. A pair of members is compared in the methods that have both. The methods disagree on it if two put it in opposite orders, each by more than any stated margin, and it's otherwise too close to tell if one is within that margin. Signs are counted likewise. A percentage is null where the mean size is within the margin. Agreement between methods doesn't show that they're right.", "quantities": [{"quantity": "the added resistivity in the dilute limit, in µΩ·cm per at.%, as a mean over directions", "methods_and_checks": ["The cold residual resistivity of a lone relaxed defect, by plane-wave PAW DFT, with no spin–orbit coupling. This method passed its lab check on elemental metals. The main method differed from the measured residual resistivities of 67 solutes and vacancies, in 12 elemental metals, by 30% on average, where our limit for passing is 35%. The 6 vacancies were off by a factor of 1.6 on average (5 too high), and the 12 solutes in cobalt by a factor of 1.6 on average (11 too low). The worst was a magnetic solute, too low by a factor of 4.9 in r²SCAN, but within a quarter in three other functionals. The main method differed from 6 less certain values, among them Ru's only two, by a factor of 2.3 on average. We found no measurement for Rh, Ir or a compound."], "members": [{"member": "C", "note": "The small cell's value is 18% higher, so the large one's may not have converged.", "r²SCAN": 41.4, "PBEsol": 40.5, "RPBE": 42.3, "LAK": 44.4}, {"member": "N", "r²SCAN": 40.4, "PBEsol": 39.5, "RPBE": 40.4, "LAK": 41.4}, {"member": "O", "r²SCAN": 24.0, "PBEsol": 23.9, "RPBE": 24.3, "LAK": 24.5}, {"member": "F", "r²SCAN": 41.9, "PBEsol": 42.0, "RPBE": 42.6, "LAK": 42.8}, {"member": "Cl", "r²SCAN": 57.5, "PBEsol": 56.0, "RPBE": 57.5, "LAK": 58.8}], "agreement": {"margin": 0.1, "all methods": {"on_each_member's_sign": {"agree": 5, "disagree": 0}, "on_each_pair's_order": {"agree": 9, "disagree": 1}}, "PBEsol against r²SCAN": {"on_each_member's_sign": {"agree": 5, "disagree": 0}, "on_each_pair's_order": {"agree": 10, "disagree": 0}, "mean_difference": -0.66, "mean_absolute_difference_as_percent_of_the_mean_size": 1.7, "mean_absolute_difference_in_changes_between_members_as_percent_of_their_mean_size": 5.8}, "RPBE against r²SCAN": {"on_each_member's_sign": {"agree": 5, "disagree": 0}, "on_each_pair's_order": {"agree": 10, "disagree": 0}, "mean_difference": 0.38, "mean_absolute_difference_as_percent_of_the_mean_size": 0.9, "mean_absolute_difference_in_changes_between_members_as_percent_of_their_mean_size": 3.6}, "LAK against r²SCAN": {"on_each_member's_sign": {"agree": 5, "disagree": 0}, "on_each_pair's_order": {"agree": 9, "disagree": 1}, "mean_difference": 1.34, "mean_absolute_difference_as_percent_of_the_mean_size": 3.3, "mean_absolute_difference_in_changes_between_members_as_percent_of_their_mean_size": 7.9}}}]}